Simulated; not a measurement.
{"formula": "LaMnGa3", "space_group": "I-4m2", "property": "optical response and colour of a metal", "method": {"name": "r²SCAN", "program": "dft", "known_error": "In our tests on 21 metals, its reflectance near 633 nm missed the measured one by 4 percentage points in the median, but by 19 to 28 in copper, TiN and AuAl₂, and in an earlier test by 38 in VN."}, "notes": ["The spectrum is that of independent particles, without local fields or spin–orbit coupling. The free electrons' damping isn't calculated, but taken as 0.1 eV. The transitions between bands are smeared by 0.1 eV, and their lifetimes, which would smooth peaks and dips, are left out.", "A reflectance is a flat surface's at normal incidence, and the colour is that of its mirror reflection in daylight. They and ε are means over polarisations. The film is free-standing and has that mean ε, and the sunlight is AM1.5G. The sphere is far smaller than the wavelength, and a value for a range is a mean over photon energy.", "These are the figures of the magnetic order that is given, and can change much with that order. The plasma energy and colour can be far off if the moments are false. r²SCAN misplaces the f levels of La, so the transitions from or to them are unreliable.", "The lowest plasmon is taken as the first energy at which ε₁ rises through zero with an ε₂ under 2, or under 5 if that zero is sharp. The strongest peak of energy loss can lie far higher. Over 8 eV ε₁ often grazes zero, so the plasmon can be many eV wide, and another zero could have counted. Its energy hasn't been tested against measurement.", "The remaining notes are on the crystal's structure and ground state.", "r²SCAN can give a metal moments that are too large, or that the real one lacks, and can choose the wrong order."], "values": {"unscreened_plasma_energy_of_free_electrons_eV": 3.63, "least_unscreened_plasma_energy_over_polarisations_eV": 3.5, "polarisation_of_plasmon_and_onset": "none, as they are those of the mean ε", "lowest_plasmon_eV": 13.73, "interband_onset_eV": null, "reflectance_percent": {"450 nm": 54, "550 nm": 52, "633 nm": 55, "650 nm": 55}, "permittivity_at_633_nm": {"ε1": 2.8, "ε2": 24}, "interband_ε2": {"0.5 eV": 27, "0.75 eV": 25, "1 eV": 36, "1.25 eV": 29, "1.5 eV": 27, "2 eV": 23, "3 eV": 16, "5 eV": 9.0}, "colour_CIELAB": {"L*": 78, "a*": 1, "b*": -1, "C*": 2}, "sunlight_absorbed_by_an_opaque_piece_percent": 45, "daylight_through_a_10_nm_film_percent": 21, "width_of_hyperbolic_range_eV": 0.0, "absorption_of_a_small_sphere_in_water_um2_per_um3": {"400 to 700 nm": 13, "700 to 1350 nm": 4.5}, "mean_interband_ε2_from_800_to_2500_nm": 29}, "structure": {"cell": {"a": 4.268, "c": 10.99}, "sites": [["La", "2a", 0, 0, 0], ["Mn", "2c", 0, 0.5, 0.25], ["Ga", "2d", 0, 0.5, 0.75], ["Ga", "4e", 0, 0, 0.3848]], "relaxed_in": "r²SCAN", "starting_structure": "a calculated one from the Alexandria database"}, "ground_state": {"method": "r²SCAN", "program": "dft", "energy_above_hull_meV_per_atom": 7, "magnetic_order": "ferromagnetic"}, "notes_on_the_results": {"notes": ["The free electrons' plasma energy is 3.63 eV (3.7 across c and 3.5 along c). The mean ε₁ first rises through zero at 0.59 eV, but with an ε₂ of 30 that is too damped to count as a plasmon. The lowest zero that is sharp, or has little loss, is the plasmon at 13.73 eV.", "Up to 8 eV, the mean ε₂ of the transitions between bands has a local peak of 37 at 1.0 eV. It is already over 1 at 0.3 eV, the lowest energy that is looked at, so no onset is given. A clear window, in which it stays under 1 just above the plasmon, is looked for only where the plasmon lies under 5 eV.", "At 633 nm, by axis, ε is 5.6 + 24i across c and −2.7 + 24i along c. Depending on the polarisation, it reflects 53% across c and 59% along c, a contrast of 6 points.", "The absorption of a small sphere of it in water has no strong, clear peak between 0.5 and 5 eV, but rises to 58 μm² per μm³ by 5 eV. The sphere's plasmon needs ε₁ near −3.5 and a small ε₂.", "From 1.56 eV to 2.57 eV, ε₁ is negative for one polarisation and positive for another. But to count as hyperbolic it has to be larger in size than ε₂ in both, and no such range is 0.05 eV wide. Within that stretch it comes nearest at 2.04 eV, where ε is 4.3 + 23i across c and −2.8 + 22i along c."]}, "run_times": {"this_property": ["r²SCAN single point with independent-particle optics (5 atoms, 864 k-points, 82 bands, k·p interpolation between the k-points, spin-polarised): 2.1 min on 4 vCPUs (AMD EPYC)."]}}